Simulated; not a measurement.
{"formula": "Sc5Se8", "space_group": "C2/m", "property": "plasma frequency and Fermi velocity", "method": {"name": "r²SCAN+rVV10", "program": "The DFT code and BoltzTraP2 26.3.1", "known_error": "In our tests on 28 metals, its plasma frequencies missed the measured ones by 13% in the median and were mostly too high, most of all in the magnets Fe and FeSn, at 1.7 and 2.6 times the measured."}, "notes": ["BoltzTraP2 interpolated the bands from 186 irreducible k-points. The sums over the Fermi surface are at 300 K, without spin–orbit coupling. The plasma frequency is Drude's, unscreened. All electrons are taken to have one mean free path λ, which isn't calculated. Correlations that make electrons heavier are left out."], "values": {"plasma_frequency_eV": 2.03, "rms_fermi_velocity_1e5_m_per_s": 3.25, "resistivity_times_mean_free_path_1e-16_ohm_m2": 41.0, "lowest_plasma_frequency_eV": 1.63, "highest_plasma_frequency_eV": 2.22, "resistivity_times_mean_free_path_along_best_axis_1e-16_ohm_m2": 34.7, "resistivity_times_mean_free_path_along_worst_axis_1e-16_ohm_m2": 64.5}, "structure": {"cell": {"a": 12.549, "b": 7.672, "c": 9.024, "beta": 132.95}, "sites": [["Sc", "2a", 0, 0, 0], ["Sc", "4h", 0, 0.2607, 0.5], ["Sc", "4i", 0.2708, 0, 0.0075], ["Se", "4i", 0.0261, 0, 0.3217], ["Se", "4i", 0.4544, 0, 0.6628], ["Se", "8j", 0.2102, 0.2401, 0.1696]], "relaxed_in": "r²SCAN+rVV10", "starting_structure": "a calculated one from the Alexandria database"}, "ground_state": {"method": "r²SCAN+rVV10", "program": "dft", "energy_above_hull_meV_per_atom": 78, "magnetic_order": "none"}, "notes_on_the_results": {"notes": ["The plasma frequency is 2.22 eV along b, 2.20 at 8° from the normal to the ab plane and 1.63 at 8° from a, with a root mean square of 2.03. On their own k-mesh, these sums have 0.37 states per eV and atom at the Fermi level.", "The resistivity times λ is 64.5 × 10⁻¹⁶ Ω m² at 7° from a and 34.7 across that direction, with a harmonic mean of 41.0."]}, "run_times": {"this_property": ["r²SCAN+rVV10 single point with band energies, 3 runs (13 atoms, 150 k-points): from 16 s (bands at 70 k-points) to 40 s (bands at 186 k-points) on 16 vCPUs, summing to 81 s.", "BoltzTraP2, band interpolation and Boltzmann transport, 2 runs (13 atoms, 4 bands): 2 s (70 irreducible k-points) and 2 s (186 irreducible k-points) on 4 vCPUs (Intel Xeon).", "Together these used 22 vCPU-minutes."]}}